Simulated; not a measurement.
{"formula": "Hg3MnO2F6", "space_group": "P-3m1", "property": "magnetic ordering temperature, exchange couplings and magnons", "method": {"name": "r²SCAN+U+rVV10 (U = 1.7 eV on Mn) fit to collinear orders' energies, with a classical Monte Carlo", "program": "Our DFT code and UppASD 6.0.2", "known_error": "On oxides and fluorides with a U it was mostly too low, and came within a quarter of the measured ordering temperature for 7 of 9 in our first test but only 1 of 11 in a second, where it gave 0.1 to 2 times the measured one, and it was far too high for a ferromagnetic iodide."}, "notes": ["The couplings are from the energies of collinear orders, with the relaxed crystal held. 6 runs were made, in cells of up to 24 atoms. The k-meshes have 24 to 36 points.", "They are fitted to E = −Σ J e·e over pairs of unit vectors, so a positive J favours parallel spins. There are 3 couplings, out to 8.3 Å, which take in those of longer bonds. They have as many terms as there are energies, so nothing tests the fit.", "The magnons are from linear spin-wave theory without anisotropy.", "The Curie–Weiss temperature is much rougher than an ordering temperature, and can have the wrong sign where couplings compete.", "A coupling's neighbours are the number of such pairs that an atom of its first site has, on average.", "With the same couplings, quantum spins S would have mean-field and Curie–Weiss temperatures (S + 1)/S times as large as these classical ones.", "With a U the couplings and magnons may still be too strong. Classical spins order too low, which can hide that in the temperature.", "The values leave out spin–orbit coupling.", "The remaining notes are on the crystal's structure and ground state.", "In our tests on five chlorides and bromides, the gap in r²SCAN with a U was up to 1.5 eV too narrow. We have tested no fluoride, whose gap may be several eV too narrow.", "r²SCAN+U+rVV10 can choose the wrong magnetic order, or give one to a crystal that really has none."], "caution": "The crystal's structure or ground state is in some doubt; see the notes after the results.", "values": {"neel_temperature_K": 2.3, "mean_field_temperature_K": 3.1, "curie_weiss_temperature_K": -3.0, "model_keeps_the_order": true, "magnon_bandwidth_meV": 0.54, "fastest_magnon_speed_km_per_s": 0.38, "slowest_magnon_speed_km_per_s": 0.26, "mean_spins_with_what_they_induce_μB": {"Mn": 3.0}, "chief_couplings": [{"pair": "Mn–Mn", "distance_Å": 4.75, "neighbours": 2, "spins": "opposed", "J_meV": -0.23}, {"pair": "Mn–Mn", "distance_Å": 6.8, "neighbours": 6, "spins": "parallel", "J_meV": 0.0}, {"pair": "Mn–Mn", "distance_Å": 8.29, "neighbours": 12, "spins": "opposed", "J_meV": -0.03}]}, "structure": {"cell": {"a": 6.796, "c": 4.747}, "sites": [["Hg", "3e", 0.5, 0, 0], ["Mn", "1b", 0, 0, 0.5], ["O", "2d", "1/3", "2/3", 0.1258], ["F", "6i", 0.1272, 0.8728, 0.7157]], "relaxed_in": "r²SCAN+U+rVV10 (U = 1.7 eV on Mn)", "starting_structure": "a guess, made by putting other elements into another crystal's structure, and relaxing or resizing it with learned potentials"}, "ground_state": {"method": "r²SCAN+U+rVV10", "program": "our DFT code", "energy_above_hull_meV_per_atom": 22, "magnetic_order": "antiferromagnetic"}, "repeats": [{"of": "a fit to the energies of spin orders", "report": ["Exchange couplings from the energies of collinear orders, by VASP with r²SCAN+U+rVV10, with the relaxed crystal held. 6 runs were made, in cells of up to 24 atoms. The k-meshes have 12 to 18 points.", "They are fitted to E = −Σ J e·e over pairs of unit vectors, so a positive J favours parallel spins. There are 3 couplings, out to 8.3 Å, which take in those of longer bonds. They have as many terms as there are energies, so nothing tests the fit. The spins are Mn 3.0 μB, by the orders' net moments.", "The chief couplings in meV, each with the first atom's number of such neighbours and how their spins lie: Mn–Mn −0.21 (2 at 4.75 Å, opposed), 0.00 (6 at 6.80 Å, parallel), −0.03 (12 at 8.29 Å, opposed).", "All of one atom's couplings add up to: Mn +0.76 meV. In such a sum each counts as positive where it favours this order. In the model, parallel spins lie 0.74 meV per spin above this order, with the structure held. A ground state's lead needn't agree, since there parallel spins relax a structure of their own.", "In the model this order is stable against every small turn, so no spiral, canting or other order lies lower.", "In a classical Monte Carlo (UppASD) it orders at 2.2 K, against 3.0 K in mean field. The Curie–Weiss temperature is −2.8 K for these classical spins, and would be (S + 1)/S times that for quantum spins S with the same magnons.", "Magnons, by UppASD's linear spin-wave theory without anisotropy: their band is 0.52 meV wide, and long waves travel at 0.36 km/s in the fastest direction and 0.24 in the slowest."], "run_times": {"this_calculation": ["UppASD, classical Heisenberg Monte Carlo temperature scan with the model's ground state and spin waves (2 spins and 20 couplings per cell, supercells of some thousands of spins): 19 s on 16 vCPUs (AMD EPYC)."]}}], "notes_on_the_results": {"notes": ["All of one atom's couplings add up to: Mn +0.80 meV. In such a sum each counts as positive where it favours this order. In the model, parallel spins lie 0.79 meV per spin above this order, with the structure held.", "In the model this order is stable against every small turn, so no spiral, canting or other order lies lower.", "The remaining notes are on the crystal's structure and ground state.", "The crystal lies 22 meV per atom above another structure of this formula, one from our own calculations in space group R-3m."]}, "run_times": {"this_property": ["Our DFT code, r²SCAN+U+rVV10 single point, 2 runs (24 atoms, 36 k-points, spin-polarised): 36 to 41 s each on 4 vCPUs (Intel Xeon).", "Our DFT code, r²SCAN+U+rVV10 single point, 4 runs (24 atoms, 24 k-points, spin-polarised): 11 to 15 s each on 16 vCPUs (Intel Xeon), summing to 52 s.", "UppASD, classical Heisenberg Monte Carlo temperature scan with the model's ground state and spin waves (2 spins and 20 couplings per cell, supercells of some thousands of spins): 22 s on 16 vCPUs (AMD EPYC).", "Together these used 25 vCPU-minutes."]}}